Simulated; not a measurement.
{"material": "Hf0.5Zr0.5O2 with Sr on 3.12% of the cation sites and compensating vacancies on 1.56% of the O sites, as a (001) film at -3% biaxial strain", "wanted": "its permittivity, stiffness and piezoelectric constants", "series": ["Hf0.5Zr0.5O2 with 1 Sr on cation sites and 1 anion vacancy, in a cell of 32 formula units, as a (001) film: the strain changes", "Fluorite oxides with 1 Sr on cation sites and 1 anion vacancy, in a cell of 32 formula units, as a (001) film at -3% strain: the host changes", "Hf0.5Zr0.5O2 with 1 X on cation sites and 1 anion vacancy, in a cell of 32 formula units, as a (001) film at -3% strain: the element X changes"], "method": "Plane-wave PAW DFT in our DFT code, at 0 K, in a neutral periodic cell of 32 formula units, Zr16Hf15SrO63, with a smooth cutoff centred at 570 eV (510 in HSE06). Structures were searched with the learned potential PET-MAD, and relaxed on the forces of r²SCAN+rVV10. The cations are in one fixed quasi-random arrangement. Vacancies and guest anions are on the lowest sites that a search of each stress-free phase found. The search for the tetragonal phase leans against forms in which Hf and Zr lose their eighth bond, so such a form can lie lower. The film is a bulk cell with no surfaces, whose plane is held at this strain from the same composition's stress-free polar phase (positive is tensile). It can stretch and shear out of that plane. The other phases are clamped to that plane, each in the lowest of the orientations that fit it best. One that wasn't found may last in an orientation that fits less well. Values in r²SCAN, PBEsol and LDA are each relaxed again in that functional, on its own lattice. Gaps are between the last filled and the first empty level on four k-points that include Γ, after a search for lower electronic states, and HSE06's are on the r²SCAN+rVV10 structures. Optical permittivities and Born charges are by perturbation theory, on k-points that our DFT code refines. The ions' harmonic response, the stiffness and the Berry phases are by finite differences on the k-point (¼, ¼, ¼).", "definitions": "Permittivities are relative and at fixed strain, stiffnesses are at fixed field, and piezoelectric constants are the proper ones. All are those of one domain, with no part from moving walls, hopping defects or a change of phase. Axes 1, 2 and 3 are x, y and z, which lie along or near each cell's a, b and c. In the polar phase a is the long axis, and c points along the polarisation as counted from the fluorite structure. The tetragonal phase has a cell like the fluorite's, and its fourfold axis is that of its largest shift, which is usually a. d33f is along the normal of the film, with the plane across it clamped. A mean is a third of the trace. Stiffnesses are the slopes of the stress in the strained state, and C13 is that of σ3. The effective polar frequency is that at which one vibration with all the Born charges' strength would give the ions' part of the permittivity. The shifts are means along axis 3, for a field or a strain along it, and linearity is tested only there. Coordinations are Hoppe's effective ones.", "known_errors": ["Mean errors of r²SCAN+rVV10 against measurements at room temperature, with marks that were set beforehand: monoclinic and polar fluorites' static permittivity, 17% on 4 values (mark 25%); bulk yttria-stabilised zirconia's static permittivity, 21% on 4 values (mark 20%) and 44% on 1 change with doping, which misses; doped tetragonal and cubic films' static permittivity, 41% on 6 values (mark 25%), which misses; yttria-stabilised zirconia's optical permittivity, 9% on 1 value (mark 10%).", "For HfO2 and its alloys alone, the sizes were off by these amounts: static permittivity −31 to +145% (8 values).", "For ZrO2 and its alloys alone, the sizes were off by these amounts: static permittivity −11 to +27% (6 values); optical permittivity +9% (1 value).", "Laboratories differ by up to about half on these permittivities. Stiffnesses, piezoelectric constants, strained films and uncompensated vacancies weren't checked against measurements.", "Against denser k-meshes, in one or two doped cells, the semilocal permittivities, stiffnesses and e33 moved by 0.2% at most, and the shears' e by under 2%, but the one k-point splits tetragonal HfO2's two equal principal values by up to 6%.", "In 16 polar cells VASP, along our DFT code's patterns of shifts, differed on average by 2.9% in the ions' part of ε33, 3.7% in e33 and 0.6% in C33.", "In 3 doped hafnias, the standard deviation between two or three quasi-random arrangements was 0 to 2% in the monoclinic phase's mean static permittivity, 1 to 5% in the polar one's, 18 to 39% in the tetragonal one's and 7 to 43% in e33.", "In 5 doped zirconias, the standard deviation between two or three quasi-random arrangements was 0 to 1% in the monoclinic phase's mean static permittivity, 1 to 10% in the polar one's, 2 to 7% in the tetragonal one's and 3 to 32% in e33."], "doubts": ["Some of these results are doubtful; see the notes after them."], "phases": {"polar orthorhombic (Pca2₁)": {"mean_static_permittivity": {"r²SCAN+rVV10": 21.3, "r²SCAN": 21.7, "PBEsol": 22.4, "LDA": 21.6}, "static_permittivity_normal_to_the_film": {"r²SCAN+rVV10": 24.3, "r²SCAN": 24.5, "PBEsol": 25.1, "LDA": 24.4}, "static_permittivity_11_22_33": {"r²SCAN+rVV10": [18.3, 21.2, 24.3], "r²SCAN": [18.8, 21.7, 24.5], "PBEsol": [19.4, 22.8, 25.1], "LDA": [18.5, 21.9, 24.4]}, "mean_optical_permittivity": {"r²SCAN+rVV10": 4.87, "r²SCAN": 4.85, "PBEsol": 5.3, "LDA": 5.3}, "e33_C_per_m2": {"r²SCAN+rVV10": -0.69, "r²SCAN": -0.43, "PBEsol": -0.58, "LDA": -0.91}, "e31_C_per_m2": {"r²SCAN+rVV10": -0.53, "r²SCAN": -0.57, "PBEsol": -0.45, "LDA": -0.29}, "e32_C_per_m2": {"r²SCAN+rVV10": -2.01, "r²SCAN": -1.9, "PBEsol": -1.89, "LDA": -1.98}, "e15_C_per_m2": {"r²SCAN+rVV10": 0.02, "r²SCAN": 0.01, "PBEsol": 0.04, "LDA": 0.09}, "e24_C_per_m2": {"r²SCAN+rVV10": 0.78, "r²SCAN": 0.78, "PBEsol": 0.83, "LDA": 0.86}, "d33f_pm_per_V": {"r²SCAN+rVV10": -1.71, "r²SCAN": -1.07, "PBEsol": -1.49, "LDA": -2.24}, "C11_C22_C33_GPa": {"r²SCAN+rVV10": [459, 370, 411], "r²SCAN": [451, 375, 414], "PBEsol": [440, 359, 399], "LDA": [463, 372, 417]}, "C23_C13_C12_GPa": {"r²SCAN+rVV10": [150, 148, 210], "r²SCAN": [151, 144, 205], "PBEsol": [148, 147, 205], "LDA": [153, 162, 222]}, "C44_C55_C66_GPa": {"r²SCAN+rVV10": [95, 101, 143], "r²SCAN": [93, 97, 140], "PBEsol": [87, 94, 135], "LDA": [91, 100, 142]}, "gap_eV": {"r²SCAN+rVV10": 4.21, "r²SCAN": 4.24, "PBEsol": 3.7, "LDA": 3.67, "HSE06": 5.33}, "lattice_constants_A": {"r²SCAN+rVV10": [5.104, 4.895, 5.194], "r²SCAN": [5.119, 4.905, 5.207], "PBEsol": [5.095, 4.889, 5.19], "LDA": [5.051, 4.853, 5.151]}, "what_explains_them_in_r²SCAN+rVV10": {"angles_deg": [89.9, 90.2, 90.0], "volume_per_cation_site_A3": 32.44, "density_g_per_cm3": 8.371, "by_element": {"Sr": {"coordination": 6.2, "bond_A": 2.421, "bader_charge_e": 1.58, "mean_born_charge_e": 2.68, "shift_against_O_pm_per_MV_per_cm": 0.92, "shift_against_O_pm_per_percent_of_strain": -1.98}, "Hf": {"coordination": 6.7, "bond_A": 2.105, "bader_charge_e": 2.72, "mean_born_charge_e": 5.23, "shift_against_O_pm_per_MV_per_cm": 0.77, "shift_against_O_pm_per_percent_of_strain": -0.68}, "Zr": {"coordination": 6.6, "bond_A": 2.12, "bader_charge_e": 2.68, "mean_born_charge_e": 5.31, "shift_against_O_pm_per_MV_per_cm": 0.82, "shift_against_O_pm_per_percent_of_strain": -0.73}, "O": {"coordination": 3.4, "bond_A": 2.112, "bader_charge_e": -1.35, "mean_born_charge_e": -2.64}}, "mean_stress_in_the_plane_GPa": -14.7, "anions'_mean_polar_shift_A": 0.304, "vacancies'_and_guest_anions'_sites": [{"what": "anion vacancy", "bonded_sites": ["Hf", "Sr", "Zr"], "nearest_dopant_A": 2.0}], "effective_polar_frequency_per_cm": 327, "ions'_part_of_the_permittivity_33": {"linear": 19.5, "between fields of ±1 MV/cm": 19.5}, "with_the_ions_clamped": {"e33_C_per_m2": 0.65, "C33_GPa": 449}, "ions'_part_of_e33_C_per_m2": {"linear": -1.33, "between strains of ±0.5%": -1.33}}}, "tetragonal (P4₂/nmc)": {"orientation": "It has its fourfold axis along the film's normal.", "mean_static_permittivity": {"r²SCAN+rVV10": 46.4, "r²SCAN": 34.8, "PBEsol": 51.1, "LDA": 38.3}, "static_permittivity_normal_to_the_film": {"r²SCAN+rVV10": 20.3, "r²SCAN": 21.1, "PBEsol": 21.3, "LDA": 21.0}, "static_permittivity's_principal_values": {"r²SCAN+rVV10": [20.0, 50.0, 69.3], "r²SCAN": [21.1, 39.5, 43.8], "PBEsol": [20.9, 52.6, 79.8], "LDA": [20.8, 40.6, 53.4]}, "mean_optical_permittivity": {"r²SCAN+rVV10": 4.88, "r²SCAN": 4.83, "PBEsol": 5.32, "LDA": 5.35}, "gap_eV": {"r²SCAN+rVV10": 4.48, "r²SCAN": 4.51, "PBEsol": 3.96, "LDA": 3.91, "HSE06": 5.61}, "lattice_constants_A": {"r²SCAN+rVV10": [5.104, 4.895, 5.244], "r²SCAN": [5.119, 4.905, 5.269], "PBEsol": [5.095, 4.889, 5.23], "LDA": [5.051, 4.853, 5.163]}, "share_of_Hf_and_Zr_with_eight_bonds_of_those_that_vacancies_allow": {"r²SCAN+rVV10": 0.96, "r²SCAN": 0.55, "PBEsol": 0.96, "LDA": 1.0}, "what_explains_them_in_r²SCAN+rVV10": {"angles_deg": [90.4, 90.1, 90.0], "volume_per_cation_site_A3": 32.75, "density_g_per_cm3": 8.291, "by_element": {"Sr": {"coordination": 6.8, "bond_A": 2.422, "bader_charge_e": 1.59, "mean_born_charge_e": 2.65, "shift_against_O_pm_per_MV_per_cm": 1.32}, "Hf": {"coordination": 6.5, "bond_A": 2.114, "bader_charge_e": 2.72, "mean_born_charge_e": 5.27, "shift_against_O_pm_per_MV_per_cm": 0.51}, "Zr": {"coordination": 6.5, "bond_A": 2.132, "bader_charge_e": 2.69, "mean_born_charge_e": 5.4, "shift_against_O_pm_per_MV_per_cm": 0.63}, "O": {"coordination": 3.3, "bond_A": 2.127, "bader_charge_e": -1.36, "mean_born_charge_e": -2.67}}, "mean_stress_in_the_plane_GPa": -9.8, "anions'_mean_tetragonal_shift_along_a_b_c_A": [0.0, 0.01, 0.26], "vacancies'_and_guest_anions'_sites": [{"what": "anion vacancy", "bonded_sites": ["Hf", "Hf", "Sr", "Zr"], "nearest_dopant_A": 2.0}], "effective_polar_frequency_per_cm": 205, "ions'_part_of_the_permittivity_33": {"linear": 15.5, "between fields of ±1 MV/cm": 15.6}}}, "monoclinic (P2₁/c)": {"orientation": "It has its long axis (when stress-free) along the film's normal and its twofold axis in the film's plane.", "mean_static_permittivity": {"r²SCAN+rVV10": 17.6, "r²SCAN": 17.9, "PBEsol": 18.5, "LDA": 17.6}, "static_permittivity_normal_to_the_film": {"r²SCAN+rVV10": 15.5, "r²SCAN": 15.7, "PBEsol": 16.0, "LDA": 15.3}, "static_permittivity's_principal_values": {"r²SCAN+rVV10": [15.1, 18.4, 19.3], "r²SCAN": [15.3, 18.9, 19.6], "PBEsol": [15.7, 19.4, 20.3], "LDA": [15.1, 18.3, 19.4]}, "mean_optical_permittivity": {"r²SCAN+rVV10": 4.74, "r²SCAN": 4.7, "PBEsol": 5.14, "LDA": 5.15}, "gap_eV": {"r²SCAN+rVV10": 4.26, "r²SCAN": 4.32, "PBEsol": 3.77, "LDA": 3.71, "HSE06": 5.36}, "lattice_constants_A": {"r²SCAN+rVV10": [5.104, 4.895, 5.404], "r²SCAN": [5.119, 4.905, 5.437], "PBEsol": [5.095, 4.889, 5.414], "LDA": [5.051, 4.853, 5.364]}, "what_explains_them_in_r²SCAN+rVV10": {"angles_deg": [97.4, 90.0, 90.0], "volume_per_cation_site_A3": 33.47, "density_g_per_cm3": 8.112, "by_element": {"Sr": {"coordination": 5.4, "bond_A": 2.382, "bader_charge_e": 1.58, "mean_born_charge_e": 2.7, "shift_against_O_pm_per_MV_per_cm": 0.62}, "Hf": {"coordination": 6.5, "bond_A": 2.098, "bader_charge_e": 2.71, "mean_born_charge_e": 5.18, "shift_against_O_pm_per_MV_per_cm": 0.42}, "Zr": {"coordination": 6.5, "bond_A": 2.111, "bader_charge_e": 2.67, "mean_born_charge_e": 5.25, "shift_against_O_pm_per_MV_per_cm": 0.45}, "O": {"coordination": 3.3, "bond_A": 2.106, "bader_charge_e": -1.35, "mean_born_charge_e": -2.61}}, "mean_stress_in_the_plane_GPa": -13.8, "vacancies'_and_guest_anions'_sites": [{"what": "anion vacancy", "bonded_sites": ["Hf", "Sr", "Zr"], "nearest_dopant_A": 2.0}], "effective_polar_frequency_per_cm": 364, "ions'_part_of_the_permittivity_33": {"linear": 11.0, "between fields of ±1 MV/cm": 11.0}}}}, "changes": {"from": "Hf0.5Zr0.5O2 with Sr on 3.12% of the cation sites and compensating vacancies on 1.56% of the O sites, as a (001) film at 0% biaxial strain", "the polar phase's static permittivity normal to the film": {"r²SCAN+rVV10": -0.5, "r²SCAN": -1.0, "PBEsol": -0.5, "LDA": 0.2, "methods_agree_on_the_sign": "too close to tell"}, "the polar phase's e33, in C/m²": {"r²SCAN+rVV10": 0.8, "r²SCAN": 0.89, "PBEsol": 0.81, "LDA": 0.69, "methods_agree_on_the_sign": "yes"}, "the polar phase's d33 with its plane clamped, in pm/V": {"r²SCAN+rVV10": 2.31, "r²SCAN": 2.47, "PBEsol": 2.38, "LDA": 2.09, "methods_agree_on_the_sign": "yes"}, "the monoclinic phase's static permittivity normal to the film, with its long axis (when stress-free) along the film's normal and its twofold axis in the film's plane": {"r²SCAN+rVV10": -0.3, "r²SCAN": -0.5, "PBEsol": -0.4, "LDA": -0.2, "methods_agree_on_the_sign": "too close to tell"}}, "r²SCAN+rVV10_structure_of_the_polar_phase": {"cell_A": [[10.208, 0.0, 0.0], [0.0, 9.789, 0.0], [-0.039, 0.016, 10.387]], "fractional_positions": {"Sr": "0.0022 0.0210 0.9986", "Hf": "0.9802 0.9876 0.5035; 0.0148 0.7598 0.2527; 0.9810 0.4918 0.5018; 0.0167 0.2606 0.7415; 0.7316 0.7588 0.5006; 0.7284 0.2577 0.4991; 0.5176 0.7588 0.7508; 0.5160 0.7598 0.2502; 0.4888 0.4940 0.9983; 0.4818 0.4900 0.4975; 0.5185 0.2584 0.7473; 0.2630 0.9846 0.2537; 0.2305 0.7576 0.0018; 0.2303 0.7592 0.5014; 0.2528 0.2636 0.9874", "Zr": "0.0130 0.7598 0.7534; 0.9854 0.4819 0.9992; 0.0109 0.2641 0.2685; 0.7660 0.9867 0.7476; 0.7663 0.9868 0.2508; 0.7394 0.7635 0.0019; 0.7659 0.4878 0.7509; 0.7648 0.4914 0.2485; 0.7294 0.2565 0.0014; 0.4804 0.9863 0.0007; 0.4812 0.9865 0.5010; 0.5138 0.2584 0.2499; 0.2637 0.9839 0.7533; 0.2668 0.4934 0.7461; 0.2631 0.4923 0.2436; 0.2358 0.2576 0.4968", "O": "0.8686 0.8518 0.8726; 0.8766 0.8465 0.6235; 0.8710 0.8490 0.3794; 0.8741 0.8403 0.1333; 0.9367 0.5795 0.8182; 0.8131 0.5854 0.5665; 0.9348 0.5836 0.3187; 0.8139 0.5790 0.0600; 0.8747 0.3374 0.8755; 0.8769 0.3498 0.6235; 0.8658 0.3524 0.3796; 0.8843 0.3451 0.1278; 0.9378 0.0812 0.7720; 0.8056 0.0793 0.5488; 0.9406 0.0811 0.3089; 0.8014 0.0911 0.0759; 0.6170 0.8967 0.8774; 0.6271 0.8949 0.6252; 0.6177 0.8947 0.3761; 0.6261 0.8987 0.1268; 0.6867 0.6626 0.8132; 0.5624 0.6613 0.5656; 0.6844 0.6617 0.3179; 0.5663 0.6627 0.0698; 0.6203 0.3977 0.8731; 0.6280 0.3967 0.6237; 0.6174 0.3974 0.3749; 0.6303 0.3960 0.1243; 0.6833 0.1601 0.8161; 0.5607 0.1608 0.5685; 0.6834 0.1632 0.3167; 0.5500 0.1649 0.0621; 0.3711 0.8468 0.8769; 0.3772 0.8484 0.6274; 0.3686 0.8476 0.3765; 0.3792 0.8509 0.1261; 0.4374 0.5874 0.8165; 0.3142 0.5860 0.5647; 0.4332 0.5848 0.3120; 0.3145 0.5817 0.0614; 0.3763 0.3546 0.8682; 0.3813 0.3501 0.6213; 0.3666 0.3532 0.3699; 0.3840 0.3549 0.1199; 0.4273 0.0912 0.8211; 0.3106 0.0842 0.5687; 0.4329 0.0845 0.3166; 0.2885 0.0827 0.0670; 0.1272 0.8847 0.8712; 0.1262 0.8973 0.6252; 0.1186 0.8974 0.3795; 0.1352 0.8810 0.1351; 0.1824 0.6547 0.8230; 0.0651 0.6599 0.5706; 0.1853 0.6599 0.3235; 0.0721 0.6422 0.0825; 0.1256 0.3932 0.8738; 0.1299 0.3955 0.6232; 0.1190 0.4020 0.3754; 0.1281 0.3530 0.1180; 0.1728 0.1530 0.8321; 0.0603 0.1683 0.5524; 0.1838 0.1611 0.3130"}}, "notes_on_the_results": {"doubts": ["The methods disagree widely on the polar phase's e33, in C/m²: from -0.91 to -0.43.", "In r²SCAN the tetragonal cell has distorted with the cell's own period, and only 55% of the Hf and Zr that could have eight bonds keep them. That can halve its permittivity. The other methods are in a less distorted form.", "The tetragonal phase's atoms moved further after its cell was relaxed, which leaves a stress of 1.0 GPa in r²SCAN."]}, "run_times": ["one phase's search with PET-MAD, and its r²SCAN+rVV10 relaxations in our DFT code, 3 runs (95 atoms): 459 to 1,059 s each on 4 vCPUs (AMD EPYC).", "one phase's search with PET-MAD, and its r²SCAN+rVV10 relaxations in our DFT code, 3 runs (95 atoms): 551 to 1,806 s each on 8 vCPUs (AMD EPYC).", "one phase's r²SCAN+rVV10 relaxations in our DFT code as a clamped film, with starts and steps from PET-MAD, 3 runs (95 atoms): 152 to 344 s each on 8 vCPUs (AMD EPYC, Intel Xeon).", "r²SCAN+rVV10 relaxations and responses to fields and strains, for 3 phases, in our DFT code (95 atoms): 4,693 s on 16 vCPUs (Intel Xeon).", "the phases relaxed again in r²SCAN, in our DFT code, with steps from PET-MAD (95 atoms): 213 s on 8 vCPUs (AMD EPYC).", "r²SCAN relaxations and responses to fields and strains, for 3 phases, in our DFT code (95 atoms): 1,440 s on 16 vCPUs (AMD EPYC).", "the phases relaxed again in PBEsol, in our DFT code, with steps from PET-MAD (95 atoms): 273 s on 8 vCPUs (Intel Xeon).", "PBEsol relaxations and responses to fields and strains, for 3 phases, in our DFT code (95 atoms): 1,488 s on 16 vCPUs (Intel Xeon).", "the phases relaxed again in LDA, in our DFT code, with steps from PET-MAD (95 atoms): 232 s on 8 vCPUs (Intel Xeon).", "LDA relaxations and responses to fields and strains, for 3 phases, in our DFT code (95 atoms): 885 s on 16 vCPUs (AMD EPYC).", "HSE06 single points in our DFT code, with a search for lower electronic states (95 atoms): 1,286 s on 16 vCPUs (Intel Xeon 6975P-C)."]}